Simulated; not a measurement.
{"formula": "Cs2AgMgF6", "space_group": "P4/mmm", "property": "relaxed structure and formation energy", "method": {"name": "r²SCAN", "program": "dft", "known_error": "On oxides and halides in our tests, it missed measured formation enthalpies by 0.07 eV per atom and volumes by 1% on average. Its competing phases and elements may have used any of our builds. Put on one zero, their energies agreed within 0.13 meV per atom in nine of ten, but about one magnetic run in fifty ended in another state."}, "notes": ["A learned potential took the relaxation's first steps, and DFT finished it. No distortion of lower symmetry was looked for, except any that an order of spins or orbitals brings, so the crystal may be unstable against one.", "The hull is built from a list of measured and predicted phases of these elements, in the same method. Most of those were relaxed by a learned potential and then loosely by DFT, which in a few left the potential's cell as it was.", "In our tests the cohesive energies of 22 transition metals missed by 0.4 eV per atom on average, and a compound carries its elements' errors in proportion.", "A label such as F1 counts that element's sites, in the structure's order.", "The formation energy is relative to bcc Cs, fcc Ag, hcp Mg and F₂ molecules.", "Our list of phases has no other structure of this formula, so none was compared.", "Its gap is called direct or indirect in the zone of the magnetic cell, which is twice as large as the crystal's primitive cell and folds its bands.", "r²SCAN can choose the wrong magnetic order, or give one to a crystal that really has none."], "caution": "Some of these results are doubtful; see the notes after them.", "values": {"formation_energy_eV_per_atom": -2.761, "energy_above_hull_meV_per_atom": 33, "cohesive_energy_eV_per_atom": 3.88, "band_gap_eV": 0.28, "gap_is_direct": false, "least_direct_gap_eV": 0.37, "density_g_per_cm3": 5.26, "volume_Å3_per_atom": 16.15, "magnetic_order": "antiferromagnetic", "kind_of_order_is_decided_in_this_method": true, "net_moment_μB_per_formula_unit": 0.0, "dimensions_of_bonding": 3, "is_polar": false, "nearest_neighbours_Å": {"Mg–F": 1.99, "Ag–F": 2.11, "Cs–F": 2.99}, "neighbours": {"Cs": "12 F (4 at 2.99, 4 at 3.02 and 4 at 3.17 Å) [CsF₁₂ cuboctahedron]", "Ag": "6 F (4 at 2.11 and 2 at 2.53 Å) [AgF₆ octahedron, uneven bonds]", "Mg": "6 F (2 at 1.99 and 4 at 2.11 Å) [MgF₆ octahedron]", "F1": "2 Mg at 2.11 Å (180° apart) and 4 Cs at 3.02 Å", "F2": "2 Ag at 2.11 Å (180° apart) and 4 Cs at 3.17 Å", "F3": "1 Mg at 1.99 Å, 1 Ag at 2.53 Å and 4 Cs at 2.99 Å"}, "shortest_distances_of_other_pairs_Å": {"Cs–Mg": 3.69, "Cs–Ag": 3.81}, "lowest_mixture_of_other_formulas": [{"formula": "CsAgF3", "space_group": "I4/mcm", "share_of_atoms": 0.5, "formation_energy_eV_per_atom": -2.085, "structure_is_from": "the Materials Project"}, {"formula": "Cs7Mg6F19", "space_group": "C2/m", "share_of_atoms": 0.457, "formation_energy_eV_per_atom": -3.472, "structure_is_by_analogy": true}, {"formula": "MgF2", "space_group": "P4_2/mnm", "share_of_atoms": 0.043, "formation_energy_eV_per_atom": -3.835, "structure_is_from": "the Materials Project"}], "energy_above_that_mixture_meV_per_atom": 33}, "structure": {"cell": {"a": 4.227, "c": 9.037}, "sites": [["Cs", "2g", 0, 0, 0.2607], ["Ag", "1c", 0.5, 0.5, 0], ["Mg", "1d", 0.5, 0.5, 0.5], ["F", "2e", 0, 0.5, 0.5], ["F", "2f", 0, 0.5, 0], ["F", "2h", 0.5, 0.5, 0.2795]], "relaxed_in": "r²SCAN", "before_relaxation": {"source": "a calculated one, made by putting other elements into a structure from the Materials Project or the Crystallography Open Database and relaxing it with the learned potential PET-OMat", "space_group": "P4/mmm", "cell": {"a": 4.285, "c": 9.261}, "sites": [["Cs", "2g", 0, 0, 0.2632], ["Ag", "1c", 0.5, 0.5, 0], ["Mg", "1d", 0.5, 0.5, 0.5], ["F", "2e", 0, 0.5, 0.5], ["F", "2f", 0, 0.5, 0], ["F", "2h", 0.5, 0.5, 0.2815]]}}, "notes_on_the_results": {"notes": ["Through its 6 F, Ag shares corners with 4 Ag (Ag–F–Ag 180°) and 2 Mg. Through its 6 F, Mg shares corners with 2 Ag and 4 Mg (Mg–F–Mg 180°). That count leaves out Cs.", "Without a U, the gap in r²SCAN of a compound with moments on an open d shell can be several times too narrow."]}, "run_times": {"relaxation_and_ground_state": ["r²SCAN single point, 10 runs: from 5 s (10 atoms, 200 k-points, light settings) to 46 s (20 atoms, 100 k-points, spin-polarised, light settings) on 4 vCPUs, summing to 3.0 min.", "r²SCAN single point, 3 runs (20 atoms, spin-polarised): from 9 s (128 k-points, light settings) to 18 s (288 k-points) on 16 vCPUs, summing to 37 s.", "r²SCAN relaxation, 2 runs (10 atoms, 256 k-points, spin-polarised, 8 steps): 59 to 96 s each on 4 vCPUs (Intel Xeon).", "r²SCAN relaxation (20 atoms, 64 k-points, spin-polarised, 5 steps): 13 s on 16 vCPUs (Intel Xeon).", "r²SCAN single point with band energies, 2 runs (20 atoms, 288 k-points, spin-polarised): 25 s (bands at 63 k-points) and 25 s (bands at 29 k-points) on 16 vCPUs.", "Together these used 49 vCPU-minutes."]}}